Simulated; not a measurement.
{"formula": "Sr2CoB10", "space_group": "Pbam", "property": "magnetic ground state among collinear orders", "method": {"name": "r²SCAN", "program": "dft", "known_error": "On metals of V to Ni other than oxides and halides in our tests, it told rightly whether a magnet has a net moment or is an antiferromagnet in 82 of 96, made strong magnets' net moments 14% too large on average, and gave moments to 13 of 22 that have no magnetic order. Its competing phases and elements may have used any of our builds. Put on one zero, their energies agreed within 0.13 meV per atom in nine of ten, but about one magnetic run in fifty ended in another state."}, "notes": ["The moments are spins alone, and a site's is that within a sphere whose radius is about 0.4 of its atom's shortest bond.", "r²SCAN puts the magnetic metals Cr, Fe and Co too low in energy beside many of their compounds, so one that has been made can seem unstable, most of all where that element is among its competing phases.", "Plain r²SCAN's moments in the antiferromagnetic metals that we tested were about right where the measured ones are large, but 1 to 2 μB too high where those are about 2 μB or less. Plain r²SCAN also gives moments, small or large, to many metals that have no magnetic order."], "caution": "Some of these results are doubtful; see the notes after them.", "structure": {"cell": {"a": 5.692, "b": 11.311, "c": 4.253}, "sites": [["Sr", "4g", 0.1884, 0.3623, 0], ["Co", "2b", 0, 0, 0.5], ["B", "4h", 0.0283, 0.1858, 0.5], ["B", "4h", 0.1302, 0.5416, 0.5], ["B", "4h", 0.1659, 0.697, 0.5], ["B", "8i", 0.1951, 0.1116, 0.2045]], "relaxed_in": "r²SCAN", "starting_structure": "a calculated one from the Alexandria database"}, "values": {"magnetic_order": "antiferromagnetic", "kind_of_order_is_decided_in_this_method": true, "net_moment_μB_per_formula_unit": 0.0, "site_moments_μB": {"Co": [0.95, -0.95]}, "list_of_orders": [{"order": "the ground state's order (spins opposed in all of the Co–Co pairs at 4.25 Å, all at 5.69 Å and half at 6.33 Å)", "energy_meV_per_magnetic_atom": -35}, {"order": "spins opposed in all of the Co–Co pairs at 4.25 Å, none at 5.69 Å and none at 6.33 Å", "energy_meV_per_magnetic_atom": -28}, {"order": "spins opposed in all of the Co–Co pairs at 4.25 Å, none at 5.69 Å and half at 6.33 Å", "energy_meV_per_magnetic_atom": -27}, {"order": "spins opposed in all of the Co–Co pairs at 4.25 Å, none at 5.69 Å and all at 6.33 Å", "energy_meV_per_magnetic_atom": -27}, {"order": "parallel spins", "energy_meV_per_magnetic_atom": 0}]}, "ground_state": {"method": "r²SCAN", "program": "dft", "energy_above_hull_meV_per_atom": 64}, "notes_on_the_results": {"notes": ["By their coarse meshes of k-points, the list's energies can be several meV off.", "Spins are opposed in all of the Co–Co pairs at 4.25 Å and in all at 5.69 Å. The spins form (101) layers 1.7 Å apart, two up and two down.", "This is the lowest state found from nine collinear starts. The list's distances and energies, per Co, are from rougher runs with fewer k-points, on the structure relaxed from parallel spins. With the two compared states relaxed and with the full k-points, this state lies 36 meV per Co below parallel spins. The list leaves out further states, from −8.2 up."]}}